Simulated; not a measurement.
{"formula": "CsBaSb", "space_group": "P6_3/mmc", "property": "effective masses", "method": {"name": "r²SCAN+rVV10 without spin–orbit coupling or phonons, as the bare bands' conductivity masses, averaged over each edge's carriers at 300 K", "program": "The DFT code and BoltzTraP2 26.3.1", "known_error": "In our tests against HSE06 with spin–orbit coupling, r²SCAN's mean masses were 8% off for the electrons of 12 semiconductors and 13% off for the holes of nine, which were mostly too light."}, "notes": ["A carrier's mass is the harmonic mean over directions.", "The distance to the next band is the least at one k-point, among the states within 0.1 eV of the edge.", "Spin–orbit coupling on its heavy atoms can change the masses markedly.", "The remaining notes are on the crystal's structure and ground state.", "Without spin–orbit coupling, a narrow gap in r²SCAN+rVV10 of a compound of Sb, Te, Hg or Tl can be too wide as well as too narrow."], "values": {"electron_mass_mₑ": 0.31, "electron_masses_by_direction_mₑ": {"in the ab plane": 0.37, "along c": 0.24}, "electron_density_of_states_mass_mₑ": 0.49, "effective_density_of_conduction_states_at_300_K_per_cm3": 8.5e+18, "conduction_bottom_at": "K", "distance_to_the_next_conduction_band_eV": 0.22, "hole_mass_mₑ": 0.21, "hole_masses_by_direction_mₑ": {"in the ab plane": 0.33, "along c": 0.12}, "hole_density_of_states_mass_mₑ": 0.22, "effective_density_of_valence_states_at_300_K_per_cm3": 2.6e+18, "valence_top_at": "Γ", "distance_to_the_next_valence_band_eV": 0.8}, "structure": {"cell": {"a": 6.172, "c": 7.514}, "sites": [["Cs", "2a", 0, 0, 0], ["Ba", "2c", "1/3", "2/3", 0.25], ["Sb", "2d", "1/3", "2/3", 0.75]], "relaxed_in": "r²SCAN+rVV10", "starting_structure": "a calculated one from the Alexandria database"}, "ground_state": {"method": "r²SCAN+rVV10", "program": "dft", "energy_above_hull_meV_per_atom": 0, "magnetic_order": "none"}, "run_times": {"this_property": ["r²SCAN+rVV10 single point with band energies, 2 runs (6 atoms, 100 k-points): 15 s (bands at 32 k-points) and 15 s (bands at 59 k-points) on 4 vCPUs (Intel Xeon).", "r²SCAN+rVV10 single point with band energies, 4 runs (6 atoms, 100 k-points): from 4 s (bands at 117 k-points) to 10 s (bands at 320 k-points) on 16 vCPUs (Intel Xeon), summing to 31 s.", "BoltzTraP2, band interpolation and Boltzmann transport (6 atoms, 4 bands, 282 irreducible k-points): 11 s on 4 vCPUs (AMD EPYC).", "Together these used 11 vCPU-minutes."]}}